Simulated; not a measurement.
{"fragment": "Al(CH3CH(CH2)CH3)2(acac)", "formula": "AlC13H25O2", "abbreviations": {"CH3CH(CH2)CH3": "isobutyl, C4H9", "acac": "acetylacetonate, C5H7O2"}, "face": "θ-CuAl₂(001)", "about": "Part of a network of reactions for the thermal atomic layer deposition of CuAl2 on itself. The slab was cut from the crystal at rev-vdW-DF2's lattice (a = 6.044, c = 4.870 Å), and is 7.1 Å thick, with its lowest 55% of atoms held and Al outermost. In rev-vdW-DF2 it had the lowest surface energy of 29 endings of 9 low-index faces that aren't polar, each in its smallest cell, at chemical potentials midway between those of the film's equilibria with its two neighbouring solids. In rev-vdW-DF2's tests of this slab with Cl, CO and an adatom, a finer k-mesh than the energies' moved an energy of adsorption by up to 0.07 eV (5.8%), a wider cell (where the site was the same) by 0.02 eV (1.8%), and more held layers by 0.10 eV (8.0%), where the percentages are of those energies' mean size. The film is taken to be this form of the crystal, though it may grow in another, or be amorphous.", "method": "Plane-wave PAW DFT. rev-vdW-DF2 made the structures and vibrations, from starts that learned potentials proposed, and r²SCAN+rVV10, optB88-vdW and RPBE are single points on those structures. optB88-vdW is close kin to rev-vdW-DF2, so their agreement shows little, and RPBE has no dispersion, so it binds large fragments too weakly. A star marks what is adsorbed. Each fragment is alone in its cell on a clean face, where a film that grows is crowded and rough. Energies are electronic, with no zero-point energy unless they say so. The slab is Al80Cu30, with its lowest 60 atoms held, in a cell of 1.83 nm² by 27.5 Å, with a dipole correction. Its k-mesh is 2×2 shifted for structures and 3×3 for energies, which are extrapolated from a Gaussian smearing of 0.2 eV. Each energy had a search for lower electronic states. rev-vdW-DF2's also tested for a magnet, and the other methods have spin only where it found one. Free molecules and solids were relaxed in rev-vdW-DF2 too, in cells and meshes of their own, and each method has one cutoff for them and the slab. Atoms count as bonded within 1.22 times the sum of their covalent radii plus 0.1 Å, and hollows of different stacking aren't told apart. Wavenumbers are with the slab held still, so by the reduced mass the stretch of a bond to one of its atoms is too low, by up to about half where that atom is much the lighter.", "search": "The learned potential PET-MAD relaxed 112 starts, which were made by docking it at random sites. It then tried 96 changes to the lowest. Another learned potential relaxed 144 more starts. DFT relaxed 5 of the proposed structures. Its state came from none of those searches' starts, but from a second search or a saddle's descent.", "known_errors": ["Against 9 binding energies of H, O and small molecules on Ru, Rh and Ir, derived from measurements, the mean absolute error was 0.33 eV (29% of the mean size) in rev-vdW-DF2, 0.49 (43%) in r²SCAN+rVV10, 0.33 (29%) in optB88-vdW and 0.29 (25%) in RPBE. In rev-vdW-DF2, all of them were too strong. RPBE's error is mostly that of NH₃ and two alkanes, which it binds too weakly or not at all. In rev-vdW-DF2, 7 differences between them of over 0.2 eV (0.61 on average) were 25% off, and 100% had the right sign. So rev-vdW-DF2 missed our pass mark (0.2 eV and 25%, with differences under 50% off and 85% right in sign). Trends between faces are barely tested. No measured case had a halogen, a precursor or a large ligand, or was on Mo or a compound.", "In all 26 whole reactions that were checked against tabulated enthalpies (of metal halides, carbonyls and RuO₄), all four methods put the way from the gaseous precursor to the film too far uphill, by a mean 1.6 to 1.9 eV a molecule (47% to 57% of the mean size). Their spread doesn't show this error, and how it's shared among the steps is unknown.", "A random 75 early fragments were searched again, about three times as hard and from another seed. In rev-vdW-DF2 that found a state over 0.1 eV lower (3% of a mean formation energy) in 6 of them, by at most 0.8 eV. The larger ones among them had had about 50 to 65 starts on PET-MAD, where later ones have 112."], "first_starts_that_became_something_else_on_PET-MAD": {"Al(CH3CH(CH2)CH3)(acac)* + CH3CH(CH2)CH3*": 12, "AlO(CH3CCHC(CH3)O)(CH3CH(CH2)CH3)2*": 1}, "adsorption_energy_eV": {"reaction": "Al(CH3CH(CH2)CH3)2(acac)(g) → Al(CH3CH(CH2)CH3)2(acac)*", "rev-vdW-DF2": -2.16, "r²SCAN+rVV10": -2.16, "optB88-vdW": -2.4, "RPBE": -0.07, "range": "2.33 eV, 137% of their mean size (0.24 eV without RPBE)", "signs": "agree"}, "formation_energy_eV": {"reaction": "Al(solid) + 13 CH4(g) + 2 H2O(g) → Al(CH3CH(CH2)CH3)2(acac)* + 15.5 H2(g)", "rev-vdW-DF2": 6.38, "r²SCAN+rVV10": 7.61, "optB88-vdW": 5.73, "RPBE": 10.85, "range": "5.12 eV, 67% of their mean size (1.88 eV without RPBE)", "signs": "agree"}, "desorption": {"about": "Whole, by detailed balance with an ideal gas, assuming that every collision sticks with no barrier, on 15 sites a nm². It may react sooner. The adsorbate's atoms vibrate harmonically on a rigid slab, with imaginary modes and those under 50 cm⁻¹ raised to that, which understates the entropy of what is loosely bound.", "°C": [200, 300, 400], "rev-vdW-DF2_zero_point_change_on_adsorbing_eV": -0.03, "free_energy_of_adsorption_at_10_Pa_eV": {"rev-vdW-DF2": [-0.51, -0.16, 0.18], "r²SCAN+rVV10": [-0.51, -0.16, 0.18], "optB88-vdW": [-0.75, -0.4, -0.06]}, "log10_rate_constant_per_s": {"rev-vdW-DF2": [-1.7, 2.2, 5.0], "r²SCAN+rVV10": [-1.7, 2.2, 5.0], "optB88-vdW": [-4.3, 0.1, 3.2], "range": [2.6, 2.1, 1.8]}, "unbound_at_this_structure_or_too_weakly_bound_for_a_rate_in": ["RPBE"]}, "in_rev-vdW-DF2": {"bonded": "O to 1 Al (×2); C to 1 Al", "bonds_to_the_slab_Å": {"O33–Al(s)": [1.93], "C36–Al(s)": [2.15], "O41–Al(s)": [1.89]}, "own_bonds_Å": {"Al1–C2": 1.99, "C2–C5": 1.54, "C5–C7": 1.53, "C5–C11": 1.53, "Al1–C15": 1.99, "C15–C18": 1.54, "C18–C20": 1.53, "C18–C24": 1.53, "C28–C32": 1.5, "Al1–O33": 1.92, "C32–O33": 1.42, "C32–C34": 1.37, "C34–C36": 1.47, "C36–C37": 1.52, "Al1–O41": 1.87, "C36–O41": 1.5}, "bader_charge_e": -1.74, "bader_charges_e": {"Al1": 2.36, "C2": -0.68, "C5": 0.08, "C7": 0.02, "C11": 0.02, "C15": -0.65, "C18": 0.09, "C20": 0.03, "C24": 0.02, "C28": 0.04, "C32": 0.32, "O33": -1.42, "C34": -0.07, "C36": -0.11, "C37": 0.03, "O41": -1.41}, "work_function_eV": {"clean": 4.06, "with_it": 3.89}, "largest_move_of_a_slab_atom_Å": 0.5, "wavenumbers_cm-1": "27 36 48 71 75 82 83 86 97 121 144 156 158 171 201 205 206 231 237 238 246 255 263 273 279 285 337 350 364 378 385 391 407 412 417 472 515 549 566 608 622 660 670 704 720 790 802 823 841 890 897 914 928 932 938 939 971 986 995 1001 1009 1041 1044 1052 1135 1143 1148 1158 1166 1167 1180 1191 1273 1274 1285 1304 1308 1340 1347 1347 1355 1361 1366 1384 1392 1407 1413 1420 1422 1428 1430 1439 1440 1444 1451 1452 1453 1558 2762 2849 2880 2891 2894 2906 2915 2919 2922 2922 2924 2934 2964 2968 2974 2977 2984 2986 2987 2991 2992 2994 2997 3017 3056", "poses_and_their_eV_above_it_on_the_structures_mesh": [["O to 1 Al (×2); C to 1 Al", 0.0], ["C to 1 Al (×2); O to 1 Al", 0.07], ["O to 1 Al (×2); C to 1 Al", 0.11], ["C to 1 Al (×2); O to 1 Al", 0.12]], "structure_Å": "Al1 0.00 0.00 3.19; C2 -1.54 -1.26 3.11; H3 -1.53 -1.99 2.27; H4 -1.39 -1.90 4.00; C5 -2.95 -0.63 3.21; H6 -3.17 -0.15 2.23; C7 -3.04 0.46 4.28; H8 -4.06 0.86 4.34; H9 -2.37 1.31 4.06; H10 -2.77 0.07 5.27; C11 -4.02 -1.69 3.44; H12 -3.98 -2.48 2.67; H13 -5.04 -1.26 3.42; H14 -3.89 -2.18 4.42; C15 0.51 0.44 5.06; H16 -0.14 1.27 5.39; H17 1.54 0.83 5.14; C18 0.35 -0.73 6.05; H19 -0.70 -1.08 6.01; C20 0.63 -0.29 7.49; H21 1.67 0.07 7.59; H22 0.49 -1.11 8.21; H23 -0.04 0.54 7.79; C24 1.25 -1.91 5.68; H25 1.05 -2.28 4.66; H26 2.31 -1.62 5.73; H27 1.10 -2.76 6.37; C28 0.40 3.72 3.28; H29 -0.37 4.26 2.70; H30 -0.03 3.47 4.26; H31 1.26 4.39 3.43; C32 0.81 2.46 2.58; O33 -0.28 1.63 2.22; C34 2.08 1.94 2.61; H35 2.85 2.61 3.01; C36 2.58 0.62 2.21; C37 3.64 0.05 3.14; H38 4.04 -0.89 2.74; H39 3.25 -0.14 4.15; H40 4.48 0.76 3.23; O41 1.47 -0.38 2.09; Al(s) -0.73 1.47 0.35; Al(s) 3.50 1.07 0.32; Al(s) 1.39 -0.92 0.28"}, "run_times": ["a search for a fragment's poses with the learned potential PET-MAD (151 atoms): 1,889 s on 16 vCPUs (Intel Xeon).", "relaxations with a learned potential, and not DFT (151 atoms): 39 s on one shared H100.", "rev-vdW-DF2 relaxation of a slab, 6 runs (110 to 151 atoms): 31 to 1,000 s each on 16 vCPUs (AMD EPYC, AMD EPYC 9755, Intel Xeon).", "rev-vdW-DF2 single point on a slab, with a search for lower electronic states, 4 runs (110 to 151 atoms): 26 to 641 s each on 16 vCPUs (AMD EPYC, AMD EPYC 9755, Intel Xeon).", "r²SCAN+rVV10 single point on a slab, with a search for lower electronic states, 2 runs (110 to 151 atoms): 165 to 541 s each on 16 vCPUs (AMD EPYC, AMD EPYC 9755).", "optB88-vdW single point on a slab, with a search for lower electronic states, 2 runs (110 to 151 atoms): 61 to 178 s each on 16 vCPUs (AMD EPYC, AMD EPYC 9755).", "RPBE single point on a slab, with a search for lower electronic states, 2 runs (110 to 151 atoms): 47 to 179 s each on 16 vCPUs (AMD EPYC, AMD EPYC 9755).", "rev-vdW-DF2 force constants of an adsorbate by finite differences in the DFT code, 7 runs (151 atoms): 1,762 to 2,361 s each on 16 vCPUs (AMD EPYC 9755)."]}